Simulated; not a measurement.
{"formula": "Ca6Ga2Sb", "space_group": "Immm", "property": "relaxed structure and formation energy", "method": {"name": "r²SCAN", "program": "dft", "known_error": "On alloys and other crystals with few anions or none in our tests, it missed measured formation enthalpies by 0.05 eV per atom and volumes by 1.5% on average. Its competing phases and elements may have used any of our builds. Put on one zero, their energies agreed within 0.13 meV per atom in nine of ten, but about one magnetic run in fifty ended in another state."}, "notes": ["The values with spin–orbit coupling rest on a further run, with no atom moved and the spins started along c. All the others leave it out.", "The hull is built from a list of measured and predicted phases of these elements, in the same method. Most of those were relaxed by a learned potential and then loosely by DFT, which in a few left the potential's cell as it was.", "The states at the Fermi level are averaged over about 0.1 eV.", "A label such as Ca1 counts that element's sites, in the structure's order.", "The formation energy is relative to fcc Ca, α-Ga and rhombohedral Sb.", "Our list of phases has no other structure of this formula, so none was compared."], "caution": "Some of these results are doubtful; see the notes after them.", "values": {"formation_energy_eV_per_atom": -0.553, "energy_above_hull_meV_per_atom": 79, "cohesive_energy_eV_per_atom": 2.86, "band_gap_eV": 0.0, "states_at_fermi_level_per_eV_per_atom": 0.46, "unenhanced_sommerfeld_coefficient_mJ_per_K2_per_mol_of_atoms": 1.09, "density_g_per_cm3": 3.0, "volume_Å3_per_atom": 30.9, "magnetic_order": "ferromagnetic", "kind_of_order_is_decided_in_this_method": false, "net_moment_μB_per_formula_unit": 1.07, "formation_energy_with_spin_orbit_eV_per_atom": -0.553, "band_gap_with_spin_orbit_eV": 0.0, "states_at_fermi_level_with_spin_orbit_per_eV_per_atom": 0.46, "dimensions_of_bonding": 3, "is_polar": false, "nearest_neighbours_Å": {"Ga–Ga": 2.53, "Ca–Ga": 3.03, "Ca–Sb": 3.26}, "neighbours": {"Ca1": "2 Ga at 3.03 and 3.43 Å, 2 Sb at 3.38 and 3.55 Å and 8 Ca at 3.64 to 3.84 Å", "Ca2": "3 Ga (2 at 3.06 and 1 at 3.07 Å), 1 Sb at 3.58 Å and 8 Ca at 3.64 to 3.84 Å", "Ca3": "3 Ga (2 at 3.15 and 1 at 3.16 Å), 2 Sb at 3.26 and 3.93 Å and 7 Ca (1 at 3.69, 2 at 3.80 and 4 at 3.83 Å)", "Ga1": "8 Ca (2 at 3.03, 4 at 3.06 and 2 at 3.16 Å), 1 Ga at 3.18 Å and 1 Sb at 3.50 Å", "Ga2": "1 Ga at 2.53 Å and 8 Ca (2 at 3.07, 4 at 3.15 and 2 at 3.43 Å)", "Sb1": "12 Ca (4 at 3.55, 4 at 3.58 and 4 at 3.93 Å) [icosahedron]", "Sb2": "8 Ca (4 at 3.26 and 4 at 3.38 Å) and 2 Ga at 3.50 Å"}, "lowest_mixture_of_other_formulas": [{"formula": "Ca4GaSb", "space_group": "Pnma", "share_of_atoms": 0.667, "formation_energy_eV_per_atom": -0.746, "structure_is_by_analogy": true}, {"formula": "Ca28Ga11", "space_group": "Imm2", "share_of_atoms": 0.241, "formation_energy_eV_per_atom": -0.362, "structure_is_from": "the Materials Project"}, {"formula": "Ca8Ga7", "space_group": "P2_13", "share_of_atoms": 0.093, "formation_energy_eV_per_atom": -0.519, "structure_is_by_analogy": true}], "energy_above_that_mixture_meV_per_atom": 79}, "structure": {"cell": {"a": 9.828, "b": 10.179, "c": 11.12}, "sites": [["Ca", "8l", 0, 0.2965, 0.2406], ["Ca", "8m", 0.1884, 0, 0.1663], ["Ca", "8n", 0.2739, 0.3186, 0], ["Ga", "4g", 0, 0.1561, 0], ["Ga", "4i", 0, 0, 0.3863], ["Sb", "2b", 0, 0.5, 0.5], ["Sb", "2d", 0.5, 0, 0.5]], "relaxed_in": "r²SCAN", "before_relaxation": {"source": "a calculated one from the Alexandria database", "space_group": "Immm", "cell": {"a": 9.876, "b": 10.243, "c": 11.068}, "sites": [["Ca", "8l", 0, 0.2935, 0.2405], ["Ca", "8m", 0.1981, 0, 0.1704], ["Ca", "8n", 0.271, 0.3174, 0], ["Ga", "4g", 0, 0.1452, 0], ["Ga", "4i", 0, 0, 0.3854], ["Sb", "2b", 0, 0.5, 0.5], ["Sb", "2d", 0.5, 0, 0.5]]}}, "notes_on_the_results": {"notes": ["DFT reaches this structure both by itself and after a learned potential has taken the relaxation's first steps. No distortion of lower symmetry was looked for, except any that an order of spins or orbitals brings, so the crystal may be unstable against one.", "The magnetic order is undecided, since the lowest states are too close to rank with confidence. DFT often gives a metal weak moments that the real one lacks, so this one's may not be real."]}, "run_times": {"relaxation_and_ground_state": ["The learned potential PET-MAD, first guess at the structure, which DFT may not use (18 atoms): 13 s on 4 vCPUs (AMD EPYC).", "r²SCAN single point, 3 runs (18 atoms): from 32 s (72 k-points, light settings) to 60 s (16 k-points, spin-polarised) on 4 vCPUs (Intel Xeon), summing to 2.4 min.", "r²SCAN single point, 10 runs: from 16 s (36 atoms, 36 k-points, spin-polarised, light settings) to 1.7 min (18 atoms, 72 k-points, spin-polarised, light settings) on 16 vCPUs, summing to 8.5 min.", "r²SCAN relaxation, 6 runs (18 atoms): from 28 s (3×3×3 k-mesh, spin-polarised, 9 steps) to 99 s (192 k-points, spin-polarised, 5 steps) on 16 vCPUs, summing to 5.8 min.", "r²SCAN single point with band energies (18 atoms, 192 k-points, bands at 90 k-points, spin-polarised): 3.0 min on 16 vCPUs (Intel Xeon).", "r²SCAN single point with density of states (18 atoms, 32 k-points, 256-point k-mesh for the density of states, spin-polarised): 46 s on 16 vCPUs (Intel Xeon).", "r²SCAN+SOC single point with density of states (18 atoms, 32 k-points, 256-point k-mesh for the density of states): 5.3 min on 16 vCPUs (Intel Xeon).", "Together these used 6.4 vCPU-hours."]}}